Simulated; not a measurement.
{"capacitor": "A film of wurtzite AlN (0001), 8 cation planes thick, at the polar bulk's lattice, between RuAl(110) electrodes", "model": "It's a periodic stack at 0 K, which starts as one domain with abrupt, coherent interfaces, though the search may move their outermost anions. One slab of the electrode joins the film's top to the next image's bottom, which shorts the capacitor. The cell's area is 83.3 Å², each plane has 10 of the film's cations, and the electrodes are strained onto it. Unless a change is named, the film starts stoichiometric, in whole bilayers. Polarisation is counted from the flat, layered form's, so it points to the metal-polar face.", "method": "Plane-wave PAW DFT in VASP 6.6.1 at 520 eV, with 2 irreducible k-points, Gaussian smearing of 0.15 eV and no spin. For each face the learned potential PET-MAD proposed structures, from a basin-hopping search of the registry and the outermost atoms' places, at one orientation of the electrode. Where it found several low ones, they were ranked by three DFT steps each, in a film of 6 cation planes whose middle was held as in the bulk. The whole stack's atoms and its third cell vector were then relaxed in r²SCAN+rVV10, with PET-MAD proposing the steps. Every other method is a single point on that structure. A barrier is the distance from the Fermi level to the film's band edge, extrapolated to its outermost cations along the straight line of the electrostatic potential at its middle's atoms, whose slope is the field. In a polar (001) fluorite that line is fitted with a tail from each face, which falls to 31% a plane, so its field is the one that the middle would have without the faces' distortions. r²SCAN+rVV10's edges are those of a crystal that repeats the film's middle, on a Γ-centred mesh and without spin–orbit coupling. Each other method's edges are those, moved by its difference from r²SCAN+rVV10 in the bulk. r²SCAN+rVV10, PBEsol, LDA and RPBE, whose gaps are too small, are each self-consistent in the whole stack, as is TASK, whose gap is wider. The values with HSE06's edges keep r²SCAN+rVV10's potential and Fermi level in the stack. The polarisation is the Berry phase of the crystal that repeats the middle, and the displacement field adds the electrons' response to the film's field, by PBEsol's optical permittivity. A layer's offset is null where it lacks a fifth or more of the bulk's anions. A contact is a pair within 1.2 times the sum of its covalent radii, and isn't a bond where anions lie between two metals.", "known_errors": "These ideal interfaces miss our marks against measured ones, which are rough, oxidised and full of defects. Our 52 barriers with HSE06's edges are a mean of 0.6 eV (28%) off, counting three that we couldn't calculate as wholly wrong, and their changes between electrodes 0.47 eV (94%), with 71% of signs right. In GaN the Fermi level always came out too near the valence band, by up to 1.2 eV. In our own tests, HSE06 in the whole stack differed from its edges alone by a mean of 0.15 eV, and by up to 0.7 (25%). An electrode twice as thick moved two stacks' barriers by up to 0.07 eV (3%), and Quantum ESPRESSO matched VASP's PBEsol barriers to a mean of 0.01 eV (under 1%). The barriers' changes on switching also miss our mark. Eight are a mean of 0.7 eV (130%) from measured ones, which is worse than guessing no change. SrRuO₃'s screening length on BaTiO₃ is 2.1 and 3.4 times two measured ones. An electrode twice as thick moved two stacks' changes by 0.05 eV (14 and 10%). Faces of nearly the same energy can have very different barriers, and the search can miss a lower one. Between HfO₂, Hf₀.₅Zr₀.₅O₂ and ZrO₂ on one electrode, beyond the usual shift between those films, 30% of the barriers differed by over 0.25 eV (14% of their mean), and the worst by 2.5 eV, which can reverse the change on switching. So such a difference may come from the face that was found, and not from the film or electrode.", "numerical_checks": "The relaxation took 6 DFT points, and left a largest force of 0.029 eV/Å. A single point with spin ended with moments of up to 0.68 µB, on Ru, and an energy 0.049 eV a cell lower. A finer k-mesh moves PBEsol's barriers by up to 0.007 eV (0.2% of its gap), and the voltage across the film from 0.294 to 0.290 V (by 2%). Spin moves r²SCAN+rVV10's barriers by up to 0.003 eV (0.1% of its gap), and the voltage across the film from 0.343 to 0.347 V (by 1%).", "doubts": ["The electrode is strained by up to 6.2%."], "the_film's_bulk": {"lattice": "stress-free", "atoms_in_its_cell": 4, "that_cell's_r²SCAN+rVV10_edges_A": [3.101, 3.101, 4.968], "angles_deg": [90.0, 90.0, 120.0], "gaps_eV": {"r²SCAN+rVV10": 4.93, "PBEsol": 4.22, "LDA": 4.32, "RPBE": 4.34, "TASK": 6.01, "HSE06": 5.67}, "the_polar_phase's_r²SCAN+rVV10_polarisation_across_the_film_uC_per_cm2": 135.2, "its_PBEsol_optical_permittivity": 4.7}, "the_electrodes": {"crystal": "CsCl-type RuAl", "face": "RuAl(110)", "r²SCAN+rVV10_bulk_a_b_c_A": [2.981, 2.981, 2.981], "principal_strains_to_fit_the_film_percent": [6.2, 4.0], "atomic_planes": 5, "atoms_in_its_first_plane": {"Al": 6, "Ru": 6}}, "on_switching": {"about": "The downward state is the upward one inverted. Each polarity has its own lowest interfaces, so these include any change in their bonding or registry, which a real electrode may not follow. The effective screening length is ε₀ times the barrier's change over the displacement field's, and is negative where that bonding outweighs the imperfect screening.", "either_electrode": {"electron_barrier_with_the_polarisation_pointing_away_less_towards_it_eV": {"r²SCAN+rVV10": -0.34, "PBEsol": -0.29, "LDA": -0.28, "RPBE": -0.31, "TASK": -0.41, "the_methods_agree_in_sign": "yes", "PBEsol_on_a_finer_k-mesh": -0.29, "r²SCAN+rVV10_with_spin": -0.35}, "r²SCAN+rVV10_effective_screening_length_A": -0.011}}, "polarised_upwards": {"outcome": "It stays polar, with 101% of the bulk's polarisation across its middle.", "between_the_outermost_cation_planes_A": 17.45, "barriers_at_the_bottom_and_top_eV": {"HSE06's edges on r²SCAN+rVV10's line-up": {"for_electrons": [2.75, 3.1], "for_holes": [2.93, 2.58]}, "r²SCAN+rVV10": {"for_electrons": [2.66, 3.0], "for_holes": [2.28, 1.93]}, "PBEsol": {"for_electrons": [2.2, 2.5], "for_holes": [2.03, 1.73]}, "LDA": {"for_electrons": [2.3, 2.58], "for_holes": [2.03, 1.75]}, "RPBE": {"for_electrons": [2.28, 2.6], "for_holes": [2.07, 1.75]}, "TASK": {"for_electrons": [3.42, 3.84], "for_holes": [2.59, 2.18]}, "PBEsol_on_a_finer_k-mesh": {"for_electrons": [2.21, 2.5], "for_holes": [2.02, 1.73]}, "r²SCAN+rVV10_with_spin": {"for_electrons": [2.66, 3.01], "for_holes": [2.28, 1.93]}}, "upward_field_in_the_film_MV_per_cm": {"r²SCAN+rVV10": 2.0, "PBEsol": 1.7, "LDA": 1.6, "RPBE": 1.8, "TASK": 2.4}, "r²SCAN+rVV10_in_the_middle": {"upward_polarisation_of_its_structure_at_no_field_uC_per_cm2": 136.2, "upward_displacement_field_uC_per_cm2": 137.0, "strain_across_the_film_percent": 0.1}, "r²SCAN+rVV10_cation_planes_from_the_bottom": {"height_A": [0.0, 2.48, 4.97, 7.46, 9.94, 12.43, 14.92, 17.45], "cations'_offset_above_their_layer's_anions_A": [0.58, 0.59, 0.59, 0.59, 0.59, 0.59, 0.59, 0.63], "that_offset_in_the_bulk_A": [0.59, 0.59, 0.59, 0.59, 0.59, 0.59, 0.59, 0.59], "states_at_the_Fermi_level_per_eV_and_cation": [0.01, 0.00079, 8.6e-05, 1.5e-05, 5.9e-05, 0.00045, 0.0051, 0.017], "cations'_mean_Bader_charge_e": [2.39, 2.4, 2.4, 2.4, 2.4, 2.4, 2.39, 2.21]}, "r²SCAN+rVV10_interfaces": {"bottom": {"outermost_cations_to_the_electrode's_first_plane_A": 2.52, "that_plane's_buckling_A": 0.31, "outermost_non-metals'_heights_beyond_those_cations_A": {"N": [0.5, 0.5, 0.5, 0.51, 0.55, 0.57, 0.65, 0.67, 0.7, 0.71]}, "contacts_from_the_film_to_the_electrode": [{"pair": "N–Al", "per_nm2": 7.2, "shortest_and_mean_A": [1.88, 2.01]}, {"pair": "N–Ru", "per_nm2": 9.6, "shortest_and_mean_A": [2.15, 2.29]}, {"pair": "Al–Ru", "per_nm2": 12.0, "shortest_and_mean_A": [2.52, 2.95]}, {"pair": "Al–Al", "per_nm2": 6.0, "shortest_and_mean_A": [2.72, 2.8]}], "Bader_charge_of_the_electrode's_nearer_half_e_per_nm2": 5.3, "outermost_non-metals'_mean_Bader_charges_e": {"N": -2.24}, "search": "Of 192 structures relaxed on PET-MAD, no other was distinct and low enough to try in DFT."}, "top": {"outermost_cations_to_the_electrode's_first_plane_A": 2.42, "that_plane's_buckling_A": 0.45, "outermost_non-metals'_heights_beyond_those_cations_A": {"N": [-0.72, -0.69, -0.65, -0.64, -0.63, -0.62, -0.62, -0.62, -0.61, -0.5]}, "contacts_from_the_film_to_the_electrode": [{"pair": "Al–Ru", "per_nm2": 14.4, "shortest_and_mean_A": [2.52, 2.79]}, {"pair": "Al–Al", "per_nm2": 6.0, "shortest_and_mean_A": [2.73, 2.78]}], "Bader_charge_of_the_electrode's_nearer_half_e_per_nm2": -5.0, "outermost_non-metals'_mean_Bader_charges_e": {"N": -2.38}, "search": "PET-MAD relaxed 192 structures, and DFT tried 2. In J/m² over the chosen one they had 0.00, 0.28 in r²SCAN+rVV10, roughly, and 0.00, 0.30 on PET-MAD."}}, "r²SCAN+rVV10_structure": {"formula": "N80Al110Ru30", "cell_A": [[0.0, 5.371, 0.0], [-15.503, 0.0, 0.0], [-7.513, 1.993, 30.424]], "only_these_atoms_are_printed": "those from 0.7 Å inside the outermost cations' planes to 3.7 Å outside", "atoms_x_y_z_A": "Ru -9.96 3.77 -2.66; Ru -5.01 0.66 -2.63; Ru -13.31 0.72 -2.62; Ru -2.78 3.82 -2.60; Al -0.20 4.57 -2.55; Al -5.29 3.45 -2.53; Al -7.59 5.14 -2.51; Ru -7.50 2.30 -2.51; Al -2.50 1.11 -2.51; Al -10.71 0.83 -2.37; Al -12.60 3.68 -2.37; Ru -0.24 2.06 -2.35; N -7.80 0.79 -0.71; N -6.24 3.49 -0.70; N -0.05 3.67 -0.67; N -1.59 0.97 -0.65; N -9.39 3.57 -0.57; N -13.98 0.94 -0.55; N -4.71 0.87 -0.51; N -10.85 0.93 -0.50; N -12.48 3.58 -0.50; N -3.17 3.58 -0.50; Al -6.23 5.32 -0.04; Al -7.84 2.63 -0.04; Al -12.44 0.03 -0.01; Al -3.16 5.37 -0.01; Al -1.61 2.76 -0.01; Al -14.02 2.72 0.01; Al -9.35 5.34 0.01; Al -0.03 0.07 0.02; Al -10.92 2.70 0.03; Al -4.69 2.64 0.03; N -14.01 2.69 16.75; N -10.87 2.71 16.80; N -7.81 2.64 16.80; N -6.24 5.36 16.82; N -0.02 0.03 16.82; N -12.44 5.35 16.83; N -3.14 0.00 16.83; N -1.60 2.70 16.83; N -4.74 2.71 16.95; Al -9.31 3.64 17.38; Al -7.85 0.83 17.40; Al -13.95 0.93 17.43; Al -12.46 3.53 17.43; Al -4.69 0.88 17.43; Al -3.15 3.59 17.43; Al -0.02 3.59 17.45; Al -10.91 0.93 17.47; Al -1.57 0.90 17.47; Al -6.36 3.61 17.57; Ru -4.81 2.54 19.55; Ru -12.77 2.32 19.76; Ru -9.91 0.44 19.77; Ru -7.68 4.34 19.80; Ru -2.40 0.64 19.84; Ru -15.31 4.27 19.87; Al -12.63 5.04 19.90; Al -10.19 3.09 19.92; Al -7.42 1.67 19.97; Al -5.01 5.15 19.98; Al -15.38 1.61 19.98; Al -2.29 3.33 20.00"}}, "notes_on_the_results": {"doubts": ["In this stack, the bottom electrode's plane 1, counted from the film, rearranged, with atoms 0.4 Å (rms) from its crystal's sites."]}, "run_times": ["r²SCAN+rVV10 relaxation of the film's bulk crystal in VASP (4 atoms): 126 s on 32 vCPUs (AMD EPYC).", "r²SCAN+rVV10, PBEsol, LDA, RPBE, TASK band edges of the film's bulk crystal in VASP (4 atoms): 22 s on 32 vCPUs (AMD EPYC).", "HSE06 band edges of the film's bulk crystal in VASP (4 atoms): 49 s on 32 vCPUs (AMD EPYC).", "r²SCAN+rVV10 Berry phases and PBEsol optical permittivity of the film's bulk crystal in VASP (4 atoms): 206 s on 32 vCPUs (Intel Xeon).", "r²SCAN+rVV10 relaxation of an electrode's bulk crystal in VASP (2 atoms): 301 s on 16 vCPUs (AMD EPYC).", "search for an interface's structure with the learned potential PET-MAD, 2 runs (140 atoms): 474 to 546 s each on 32 vCPUs (AMD EPYC).", "first relaxation of a capacitor with the learned potential PET-MAD, 3 runs (180 to 220 atoms): 13 to 22 s each on 8 vCPUs (AMD EPYC, Intel Xeon).", "r²SCAN+rVV10 relaxation of a capacitor in VASP, with steps from PET-MAD, 3 runs (180 to 220 atoms): 1,386 to 2,761 s each on 32 vCPUs (AMD EPYC, Intel Xeon).", "r²SCAN+rVV10 single point of a capacitor in VASP, with Bader charges by critic2 (220 atoms): 778 s on 32 vCPUs (Intel Xeon).", "PBEsol, LDA, RPBE single points of a capacitor in VASP (220 atoms): 559 s on 32 vCPUs (Intel Xeon).", "PBEsol single point of a capacitor in VASP (220 atoms): 603 s on 32 vCPUs (AMD EPYC).", "r²SCAN+rVV10 single point of a capacitor with spin in VASP (220 atoms): 2,190 s on 32 vCPUs (AMD EPYC).", "TASK single point of a capacitor in VASP (220 atoms): 780 s on 32 vCPUs (Intel Xeon).", "r²SCAN+rVV10 band edges and Berry phase of a crystal that repeats the film's middle in VASP (4 atoms): 44 s on 32 vCPUs (AMD EPYC)."]}